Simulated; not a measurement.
{"formula": "Li3N", "space_group": "P6/mmm", "property": "the band gap as a Kohn–Sham gap plus an explicit derivative discontinuity", "method": {"name": "the GLLB-SC potential, starting from the crystal as relaxed in r²SCAN", "program": "GPAW 26.7.0", "run_in": "GLLB-SC", "in_general": "Kuisma and colleagues' potential (2010) models exact exchange, and jumps when an electron is added. It runs self-consistently on the ground state's structure, in any antiferromagnetic order, without spin–orbit coupling. Against measured gaps (Tran and Blaha's list, 2017), at measured cells, ours err by 0.35 eV without bias for 29 common s–p semiconductors. They average 0.8 eV too high for 19 wide-gap insulators, and 0.9 too low for four copper(I) compounds. GPAW gives the levels and the discontinuity, and our own scripts find the band edges. Any check in JDFTx uses pseudopotentials from an atomic solver of our own, since it can't read GPAW's files."}, "structure": {"cell": {"a": 3.61, "c": 3.856}, "sites": [["Li", "1a", 0, 0, 0], ["Li", "2d", "1/3", "2/3", 0.5], ["N", "1b", 0, 0, 0.5]], "relaxed_in": "r²SCAN", "starting_structure": "a measured one from the Crystallography Open Database"}, "values": {"band_gap_in_GLLB-SC_in_eV": 2.63, "excess_of_the_least_direct_gap_over_the_band_gap_in_GLLB-SC_in_eV": 0.17}, "notes_on_the_results": {"notes": ["Band gap in GLLB-SC, by GPAW, on the structure that r²SCAN gave: 2.63 eV, indirect, from A to Γ. The least direct gap is 2.80 eV, at Γ.", "The Kohn–Sham levels lie 1.59 eV apart, and the derivative discontinuity raises the empty ones by 1.04 eV.", "Band gap in r²SCAN itself, by our DFT code in the ground state: 1.48 eV, indirect, from A to Γ."]}, "run_times": {"this_calculation": ["GPAW, GLLB-SC ground state and band-edge search (4 atoms, 294 k-points): 16 s on 16 vCPUs (AMD EPYC)."]}}